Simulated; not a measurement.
{"formula": "AlBr2Cl", "space_group": "Amm2", "property": "Bader charges", "method": {"name": "r²SCAN+rVV10, with Bader's analysis of the density", "program": "our DFT code", "known_error": "In our tests on over 100 crystals, our DFT code's and VASP's mean charges of an element differed by 0.01 e in the median, and by about 0.3 e at most, in perchlorates, where our DFT code's match a calculation with all the electrons."}, "notes": ["A Bader charge is not an oxidation state: in a salt it's usually smaller, and in an alloy it also counts how the atoms share the space.", "Our own script averages the atoms' charges, and gives any maximum of the density on a bond between two like atoms of a non-metal or metalloid to those atoms.", "The remaining notes are on the crystal's structure and ground state.", "The gap of a halide in r²SCAN+rVV10 is typically 25 to 35% too narrow, by our tests."], "structure": {"cell": {"a": 6.034, "b": 11.056, "c": 6.447}, "sites": [["Al", "4c", 0.2536, 0, 0], ["Br", "2a", 0, 0, 0.3063], ["Br", "2b", 0.5, 0, 0.6891], ["Br", "4d", 0, 0.1551, 0.852], ["Cl", "4e", 0.5, 0.1417, 0.1369]], "relaxed_in": "r²SCAN+rVV10", "starting_structure": "a calculated one from the Open Quantum Materials Database"}, "values": {"mean_charges_e": {"Al": 2.41, "Br": -0.78, "Cl": -0.84}, "mean_basin_volumes_Å3": {"Al": 4.6, "Br": 35.6, "Cl": 31.1}}, "ground_state": {"method": "r²SCAN+rVV10", "program": "our DFT code", "energy_above_hull_meV_per_atom": 56, "magnetic_order": "none"}, "run_times": {"this_property": ["Our DFT code, r²SCAN+rVV10 single point with Bader charges (8 atoms, 180 k-points): 46 s on 4 vCPUs (Intel Xeon)."]}}